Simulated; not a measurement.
{"formula": "SnTe", "space_group": "P6_3/mmc", "property": "band gap", "method": {"name": "HSE06, without phonons or spin–orbit coupling, but for the values that name the coupling", "program": "dft", "known_error": "In our tests HSE06 closed several narrow gaps, of up to 0.3 eV, and an optical one of 0.75 eV. A zero can also be false where the real crystal has a lower symmetry."}, "notes": ["The calculation keeps the crystal's symmetry, so it could miss a gap that needs orbitals or charges to order, or atoms to pair."], "values": {"band_gap_eV": 0.0, "band_gap_with_spin_orbit_eV": 0.0}, "measured": ["Measured on SnTe (rock salt): band gap 0.18 eV (300 K, direct).", "Measured on SnTe (Fm-3m): band gap 0.18 eV.", "Measured on SnTe (phase not stated): band gap 0.3 eV (4.2 K, direct, band order inverted at L)."], "structure": {"cell": {"a": 4.345, "c": 7.881}, "sites": [["Sn", "2a", 0, 0, 0], ["Te", "2c", "1/3", "2/3", 0.25]], "relaxed_in": "r²SCAN+rVV10", "starting_structure": "a calculated one from the Alexandria database"}, "ground_state": {"method": "r²SCAN+rVV10", "program": "dft", "energy_above_hull_meV_per_atom": 68, "band_gap_eV": 0.0, "band_gap_with_spin_orbit_eV": 0.0, "magnetic_order": "none"}, "notes_on_the_results": {"notes": ["When HSE06 is made self-consistent with spin–orbit coupling, there is still no gap.", "The remaining notes are on the crystal's structure and ground state.", "The crystal lies 68 meV per atom above another structure of this formula, a measured one (COD 4031692) in space group Fm-3m."]}, "run_times": {"this_property": ["HSE06 single point with band energies (4 atoms, 144 k-points, bands at 4 k-points): 22 s on 16 vCPUs (Intel Xeon).", "r²SCAN+SOC single point with band energies (4 atoms, 320 k-points, with a search for the band edges over many further k-points): 7 s on 16 vCPUs (Intel Xeon).", "HSE06+SOC single point with band energies (4 atoms, 144 k-points, bands at 1 k-point): 2.3 min on 16 vCPUs (Intel Xeon).", "r²SCAN single point, 2 runs (4 atoms): 5 s (81 k-points) and 19 s (2,025 k-points) on 4 vCPUs (Intel Xeon).", "r²SCAN single point with band energies (4 atoms, 405 k-points, bands at 155 k-points): 13 s on 4 vCPUs (Intel Xeon).", "Together these used 46 vCPU-minutes."]}}